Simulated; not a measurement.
{"formula": "Sr2PdO3", "space_group": "Immm", "property": "surface energy and band edges", "of": {"face": "(1 1 0)", "termination": "half a plane of O, with Sr2PdO2 at 1.32 Å beneath it as cut"}, "method": {"name": "r²SCAN on a slab, with HSE06 for the band edges that are marked so", "program": "dft", "known_error": "In our tests on ten faces, ionisation energies were on average 0.4 eV off in HSE06 and 0.8 in r²SCAN, and up to 1.1 and 1.7 too low (MgO), and seven faces' affinities 0.3 and 0.4 eV off on average, and up to 0.9 and 1.2; the surface energy is untested."}, "notes": ["The band edges are the crystal's own, and leave out the face's states in the gap.", "The cut leaves half of one plane on each side, and a face that ends in a whole plane can have very different values.", "The cut breaks 17.6 Sr–O (2.58 to 2.67 Å) and 2.9 Pd–O (2.00 Å) bonds per nm², for the two new faces together.", "The slab is bare and stoichiometric. A learned potential (PET-OMat) chose its cut and starting positions, from which r²SCAN relaxed it, with its middle held. A reconstruction may have been missed."], "caution": "Some of these results are doubtful; see the notes after them.", "values": {"surface_energy_J_per_m2": 1.08, "ionisation_energy_eV": 4.12, "electron_affinity_eV": 3.54, "ionisation_energy_hse06_eV": 5.04, "electron_affinity_hse06_eV": 3.0, "gap_at_face_eV": 0.15, "filled_surface_states_above_valence_top_eV": 0.16, "empty_surface_states_below_conduction_bottom_eV": 0.28, "tensile_surface_stress_averaged_over_directions_N_per_m": 0.2, "outer_atoms_move_out_from_slab_middle_A": {"O": -0.35}}, "structure": {"cell": {"a": 3.533, "b": 4, "c": 12.797}, "sites": [["Sr", "4i", 0, 0, 0.353], ["Pd", "2a", 0, 0, 0], ["O", "2d", 0.5, 0, 0.5], ["O", "4i", 0, 0, 0.1602]], "relaxed_in": "r²SCAN", "starting_structure": "a measured one from the Crystallography Open Database", "slab": {"atoms": 84, "thickness_A": 18.5, "surface_cell": {"a": 6.93, "b": 10.25, "gamma": 106.0}}}, "ground_state": {"method": "r²SCAN", "program": "dft", "energy_above_hull_meV_per_atom": 0, "magnetic_order": "none"}, "notes_on_the_results": {"notes": ["HSE06 was run on a mesh that is coarse for a slab with no gap, so its band edges are less sure.", "Another cut of this face gives 1.11 J/m², as the mean of its two sides.", "The remaining notes are on the crystal's structure and ground state.", "In our tests on compounds of Rh, Ir, Pd, Pt or Au with oxygen or a halogen, so narrow a gap in r²SCAN was typically 45 to 65% narrower than HSE06's, which may itself be too wide."]}, "run_times": {"this_property": ["The learned potential PET-OMat, first guess at the structure, which DFT may not use (6 atoms): 9 s on 4 vCPUs (AMD EPYC).", "The learned potential PET-OMat, screening and relaxations of candidate slabs, 3 runs (at most 128 atoms): from 33 s (1 face) to 2.1 min (12 faces) on 16 vCPUs, summing to 3.5 min.", "r²SCAN relaxation in a fixed cell (12 atoms, 42 k-points, cell with vacuum, 5 steps): 20 s on 4 vCPUs (AMD EPYC).", "r²SCAN relaxation in a fixed cell, 9 runs (cell with vacuum): from 11 s (18 atoms, 42 k-points, 4 steps) to 2.6 min (84 atoms, 24 k-points, 6 steps) on 16 vCPUs (AMD EPYC), summing to 10 min.", "r²SCAN single point, 8 runs: from 9 s (12 atoms, 20 k-points, cell with vacuum) to 38 s (30 atoms, 16 k-points, cell with vacuum) on 4 vCPUs (AMD EPYC), summing to 2.6 min.", "r²SCAN single point, 11 runs: from 16 s (6 atoms, 3,025 k-points) to 3.2 min (84 atoms, 48 k-points, cell with vacuum) on 16 vCPUs (AMD EPYC), summing to 14 min.", "r²SCAN single point with band energies, 3 runs (cell with vacuum): from 15 s (18 atoms, 56 k-points, bands at 44 k-points) to 4.2 min (84 atoms, 48 k-points, bands at 17 k-points) on 16 vCPUs (AMD EPYC), summing to 5.4 min.", "r²SCAN single point with band energies (6 atoms, 243 k-points, bands at 1 k-point): 7 s on 4 vCPUs (AMD EPYC).", "HSE06 single point with band energies (6 atoms, 243 k-points, bands at 3 k-points): 16 s on 16 vCPUs (AMD EPYC).", "HSE06 single point, 4 runs (cell with vacuum): from 32 s (12 atoms, 20 k-points) to 3.3 h (60 atoms, 6 k-points) on 16 vCPUs (AMD EPYC), summing to 3.9 h.", "Together these used 71 vCPU-hours.", "These runs were for 4 cuts of its faces together."]}}